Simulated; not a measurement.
{"material": "amorphous SiO₂/largely crystalline HfO₂ with an oxide layer of 75% Ga and 25% Sn", "family": "dipole layers between amorphous silica and largely crystalline hafnia", "design": {"dopant": "Ga", "codopant": "Sn", "share": 25}, "added_cations_1e14_per_cm2": {"Ga": 5.44, "Sn": 1.81}, "method": "Learned potentials made this structure. NEP89 quenched the two films, and PET-MAD relaxed them, and then, with every mass set to 25 u, melted the middle of the stack at 5000 K, held it at 3200 K for 4.5 ps, cooled it to 1400 K in 9 ps and then to 100 K, and relaxed it. r²SCAN at 500 eV (PAW, Γ point, dipole correction) then relaxed it for up to 12 steps, towards 0.12 eV/Å. Atoms tagged 0 stayed where the potentials put them, and those tagged 2 moved as one body. The undoped stacks' and crystalline oxides' values were calculated beforehand in the DFT code, with the same PAW files. A threshold shift is the vacuum step of a blank, which is the same stack with a layer of HfO₂, less this stack's.", "check_against_measurements": "This method missed its check: for six elements, differences between mean shifts were 0.32 V off, where 0.25 was allowed and predicting no change gives 0.44. That supports a large change's direction, and not its size. The other quantities are unchecked. No measured shift was compared for Ga. No measured shift was compared for Sn.", "limits": "There is no silicon channel, gate metal or fixed charge, and the layer was put at the interface by hand. The potentials have no explicit long-range electrostatics. PET-MAD's energies favour large dipoles more than r²SCAN's do, so it probably exaggerates differences between layers. The slab's free faces can set its gap. The melt's height is fixed by an assumed volume for each oxide, which the added thickness mostly repeats.", "note": "This is one small glass. Its step scatters from glass to glass by 0.6 to 1.2 V, depending on the layer, so only the mean of many is a prediction. A state's shares are as the DFT code divides it among the atoms, and another division would give other shares.", "zero_of_the_shifts": "The blank only adds HfO₂ to HfO₂, which should shift nothing, yet its vacuum step lies 0.26 ± 0.05 V from that of the stack with no layer, for an unknown cause. So the zero of these shifts is unsure by about that much, and those from the blank were mostly more negative than the measured ones.", "threshold_shift_of_all_cells_V": {"mean": 0.078, "standard_error": 0.067, "cells": 119, "mean_from_the_stack_with_no_layer": 0.344}, "r2SCAN": {"vacuum_step_hafnia_less_silica_eV": -1.659, "slab_gap_eV": 3.439, "highest_filled_state_shares": {"O": 0.94, "Si": 0.0, "Hf": 0.05, "Ga": 0.01, "Sn": 0.0}, "lowest_empty_state_shares": {"O": 0.58, "Si": 0.03, "Hf": 0.04, "Ga": 0.06, "Sn": 0.28}, "threshold_shift_V": 0.166, "largest_force_left_eV_per_angstrom": 1.011, "dopants": {"Ga": {"effective_coordination_number": 4.16, "oxygen_bond_angstrom": 1.891, "share_of_its_oxygens_on_Si": 0.15, "share_of_its_oxygens_on_Hf": 0.75}, "Sn": {"effective_coordination_number": 4.32, "oxygen_bond_angstrom": 1.982, "share_of_its_oxygens_on_Si": 0.5, "share_of_its_oxygens_on_Hf": 0.25}}, "Si_O_Si_bridges": 45, "oxygens_on_one_Si": 6, "O_O_bonds": 0}, "HSE06_on_that_structure": {"vacuum_step_hafnia_less_silica_eV": -1.795, "slab_gap_eV": 4.593}, "structure_from_the_learned_potentials": {"cell_angstrom": [10.5, 10.5, 29.0], "elements": "O Si Si O O Si Si O O Si O O Si O O O O O Si O O O O O O O O O Si O O Si O O O Si Si O O O Si O O O Si O O Si O O Si Si Si O Si O O O O Si O O Si Si Si O Si Si O O O O Hf Hf O Hf Hf O O O Hf Hf O O O O O O O O O O Hf O O O Hf Hf Hf O O O O O O Hf O Hf O O O O O O O O O Hf Hf Hf O O O Hf O O O Hf O O Hf Hf Hf O O Hf O O Hf O O Hf O Hf O Ga Ga O O O O Sn Ga Ga O O Sn Ga Ga O O O O O O", "tags": "100010111110100100110000101010101110111100001000010111000110101000100110121112112212122212122221121221112221121211222221211111121211212222111122111111111111111111111", "positions_angstrom": [[10.362, 0.032, 10.192], [2.773, 7.508, 6.214], [5.548, 6.995, 7.018], [3.584, 1.217, 7.959], [2.511, 2.372, 10.062], [3.217, 6.475, 8.725], [10.4, 5.018, 10.715], [4.481, 7.431, 15.981], [3.714, 0.043, 10.322], [4.324, 10.336, 11.812], [8.206, 2.358, 9.588], [2.497, 7.604, 7.814], [3.567, 2.189, 13.613], [8.548, 8.969, 6.056], [0.393, 4.509, 6.793], [10.297, 8.881, 12.296], [6.854, 7.806, 7.53], [10.115, 5.268, 9.156], [3.725, 1.434, 9.526], [4.139, 8.763, 12.057], [9.142, 8.653, 8.627], [6.147, 5.694, 6.257], [2.276, 0.732, 5.827], [8.913, 0.657, 7.594], [1.446, 4.609, 10.941], [10.33, 0.14, 5.449], [0.495, 0.847, 12.784], [8.212, 4.478, 7.5], [10.084, 10.433, 11.835], [4.796, 1.503, 5.677], [9.378, 3.917, 11.249], [2.027, 4.667, 6.747], [3.253, 6.894, 10.29], [8.484, 0.131, 12.016], [5.125, 2.178, 9.924], [0.05, 9.358, 9.047], [5.398, 3.766, 9.694], [3.546, 0.716, 12.912], [5.892, 0.141, 11.901], [1.902, 7.384, 12.367], [6.69, 4.342, 6.957], [7.545, 0.778, 5.333], [4.416, 7.71, 6.062], [2.776, 3.269, 6.337], [7.219, 10.002, 11.228], [5.593, 3.934, 8.1], [2.401, 5.958, 5.779], [9.656, 5.201, 7.608], [9.346, 6.672, 6.998], [7.363, 2.619, 12.25], [8.824, 0.057, 6.062], [2.74, 3.671, 11.0], [0.55, 7.723, 11.503], [0.826, 8.207, 9.961], [1.202, 10.078, 6.154], [2.55, 5.073, 8.235], [4.798, 6.534, 8.379], [10.146, 6.392, 11.513], [4.091, 4.431, 10.413], [6.364, 1.635, 6.09], [6.756, 4.302, 10.367], [6.475, 1.238, 7.672], [7.937, 3.292, 10.907], [3.366, 1.736, 6.444], [7.773, 1.135, 8.656], [0.888, 9.844, 7.745], [3.408, 7.354, 11.82], [8.456, 7.984, 7.322], [6.737, 3.186, 5.845], [3.008, 3.273, 12.538], [7.327, 10.431, 9.671], [1.851, 8.677, 5.561], [0.85, 4.122, 19.078], [4.531, 2.189, 23.241], [7.922, 0.813, 18.819], [0.726, 5.978, 15.921], [0.866, 0.623, 19.491], [2.78, 1.041, 23.665], [2.551, 2.082, 14.913], [1.623, 1.049, 17.63], [2.777, 10.107, 22.138], [6.283, 10.105, 22.136], [9.312, 7.527, 19.324], [4.53, 3.442, 21.659], [9.997, 4.669, 15.125], [6.282, 8.732, 23.606], [9.78, 8.731, 23.617], [8.041, 8.694, 21.654], [7.081, 8.364, 11.342], [2.778, 6.293, 23.666], [6.105, 9.902, 20.029], [4.53, 0.718, 21.85], [9.778, 4.852, 22.142], [8.03, 5.97, 21.846], [6.281, 1.04, 23.664], [1.108, 9.269, 18.554], [8.068, 5.859, 19.095], [4.53, 7.44, 23.238], [7.967, 2.555, 19.563], [1.022, 8.694, 21.654], [8.033, 3.444, 21.657], [9.769, 10.096, 20.103], [6.999, 8.024, 14.406], [5.741, 2.304, 19.478], [1.029, 0.721, 21.849], [2.777, 4.853, 22.144], [4.529, 5.967, 21.851], [0.784, 7.278, 19.008], [6.553, 4.686, 19.932], [6.282, 3.482, 23.612], [4.84, 3.835, 17.278], [8.032, 0.721, 21.846], [8.263, 3.685, 17.962], [2.826, 0.281, 20.073], [1.029, 3.443, 21.662], [2.776, 8.733, 23.606], [6.28, 6.292, 23.665], [8.032, 2.188, 23.24], [6.28, 4.854, 22.141], [8.036, 7.603, 16.0], [4.531, 8.692, 21.654], [2.953, 3.261, 18.983], [4.046, 0.762, 17.425], [8.022, 9.284, 19.29], [1.99, 7.351, 17.262], [7.376, 5.986, 17.107], [7.898, 8.957, 17.344], [8.032, 7.44, 23.237], [10.264, 2.318, 19.431], [9.776, 3.48, 23.616], [9.446, 3.196, 16.207], [2.902, 2.554, 17.03], [1.027, 7.441, 23.239], [6.819, 7.455, 19.58], [9.777, 6.288, 23.667], [9.78, 10.102, 22.14], [9.78, 1.037, 23.667], [1.028, 5.968, 21.851], [4.686, 0.631, 19.33], [7.499, 3.386, 15.43], [9.933, 7.444, 15.601], [2.511, 9.686, 17.156], [2.78, 3.482, 23.617], [1.029, 2.187, 23.244], [4.449, 6.488, 12.814], [3.817, 7.004, 17.586], [4.823, 4.063, 19.177], [7.311, 5.381, 12.735], [9.606, 4.819, 20.057], [10.481, 5.738, 17.866], [5.642, 5.161, 14.879], [6.585, 3.755, 13.657], [4.081, 6.145, 14.745], [5.05, 7.756, 19.873], [10.096, 1.58, 15.465], [5.027, 2.603, 14.098], [6.527, 7.138, 12.763], [6.377, 4.482, 16.484], [0.964, 0.807, 14.562], [4.054, 8.696, 18.574], [4.461, 6.069, 19.021], [1.799, 9.91, 15.4], [1.089, 3.597, 17.094], [2.434, 5.536, 15.03], [1.89, 5.738, 19.66]]}, "structure_after_r2SCAN": {"cell_angstrom": [10.5, 10.5, 29.0], "elements": "O Si Si O O Si Si O O Si O O Si O O O O O Si O O O O O O O O O Si O O Si O O O Si Si O O O Si O O O Si O O Si O O Si Si Si O Si O O O O Si O O Si Si Si O Si Si O O O O Hf Hf O Hf Hf O O O Hf Hf O O O O O O O O O O Hf O O O Hf Hf Hf O O O O O O Hf O Hf O O O O O O O O O Hf Hf Hf O O O Hf O O O Hf O O Hf Hf Hf O O Hf O O Hf O O Hf O Hf O Ga Ga O O O O Sn Ga Ga O O Sn Ga Ga O O O O O O", "tags": "100010111110100100110000101010101110111100001000010111000110101000100110121112112212122212122221121221112221121211222221211111121211212222111122111111111111111111111", "positions_angstrom": [[10.299, 0.047, 10.144], [2.773, 7.508, 6.214], [5.548, 6.995, 7.018], [3.584, 1.217, 7.959], [2.472, 2.443, 9.999], [3.217, 6.475, 8.725], [10.355, 5.05, 10.718], [4.289, 7.578, 15.57], [3.631, 0.078, 10.312], [4.228, 10.354, 11.805], [8.209, 2.35, 9.592], [2.497, 7.604, 7.814], [3.514, 2.317, 13.516], [8.548, 8.969, 6.056], [0.393, 4.509, 6.793], [10.371, 8.954, 12.299], [6.854, 7.806, 7.53], [10.115, 5.268, 9.156], [3.684, 1.468, 9.522], [3.909, 8.818, 12.118], [9.142, 8.653, 8.627], [6.147, 5.694, 6.257], [2.276, 0.732, 5.827], [8.913, 0.657, 7.594], [1.416, 4.691, 10.919], [10.33, 0.14, 5.449], [0.337, 1.02, 12.619], [8.212, 4.478, 7.5], [10.002, 10.454, 11.773], [4.796, 1.503, 5.677], [9.366, 3.919, 11.25], [2.027, 4.667, 6.747], [3.224, 6.945, 10.272], [8.396, -0.013, 11.982], [5.077, 2.205, 9.955], [0.05, 9.358, 9.047], [5.385, 3.78, 9.682], [3.505, 0.84, 12.852], [5.81, 0.07, 11.862], [1.828, 7.265, 12.371], [6.69, 4.342, 6.957], [7.545, 0.778, 5.333], [4.416, 7.71, 6.062], [2.776, 3.269, 6.337], [7.122, 9.922, 11.164], [5.593, 3.934, 8.1], [2.401, 5.958, 5.779], [9.656, 5.201, 7.608], [9.346, 6.672, 6.998], [7.334, 2.596, 12.227], [8.824, 0.057, 6.062], [2.715, 3.763, 10.901], [0.513, 7.733, 11.506], [0.823, 8.224, 9.975], [1.202, 10.078, 6.154], [2.55, 5.073, 8.235], [4.798, 6.534, 8.379], [10.053, 6.438, 11.486], [4.072, 4.506, 10.318], [6.364, 1.635, 6.09], [6.749, 4.296, 10.348], [6.475, 1.238, 7.672], [7.926, 3.291, 10.9], [3.366, 1.736, 6.444], [7.773, 1.135, 8.656], [0.888, 9.844, 7.745], [3.33, 7.362, 11.813], [8.456, 7.984, 7.322], [6.737, 3.186, 5.845], [3.044, 3.413, 12.43], [7.286, 10.426, 9.638], [1.851, 8.677, 5.561], [0.6, 4.603, 18.906], [4.162, 2.81, 22.893], [7.564, 1.372, 18.422], [0.609, 6.08, 15.78], [0.552, 1.108, 19.096], [2.411, 1.661, 23.318], [2.389, 2.325, 14.719], [1.42, 1.614, 17.334], [2.409, 10.727, 21.79], [5.914, 10.726, 21.788], [9.062, 8.048, 19.0], [4.162, 4.063, 21.312], [9.824, 4.807, 14.989], [5.914, 9.353, 23.258], [9.412, 9.352, 23.27], [7.673, 9.315, 21.307], [6.92, 8.287, 11.18], [2.41, 6.914, 23.319], [5.736, 10.511, 19.659], [4.162, 1.338, 21.503], [9.409, 5.472, 21.794], [7.661, 6.591, 21.499], [5.913, 1.661, 23.316], [0.828, 9.748, 18.21], [7.753, 6.435, 18.851], [4.161, 8.06, 22.89], [7.613, 3.05, 19.301], [0.654, 9.314, 21.307], [7.664, 4.065, 21.31], [9.408, 10.686, 19.744], [6.956, 8.219, 14.122], [5.515, 2.925, 19.33], [0.661, 1.342, 21.501], [2.408, 5.474, 21.797], [4.16, 6.588, 21.504], [0.541, 7.744, 18.682], [6.168, 5.37, 19.67], [5.913, 4.102, 23.265], [4.706, 4.317, 17.074], [7.664, 1.341, 21.498], [7.747, 4.243, 17.729], [2.494, 0.782, 19.716], [0.66, 4.063, 21.314], [2.407, 9.354, 23.258], [5.911, 6.913, 23.317], [7.664, 2.808, 22.892], [5.911, 5.474, 21.794], [8.01, 7.999, 15.737], [4.163, 9.313, 21.307], [2.758, 3.779, 18.725], [3.845, 1.435, 17.17], [7.715, 9.848, 18.889], [1.72, 7.646, 16.97], [7.223, 6.512, 16.859], [7.825, 9.475, 16.973], [7.663, 8.06, 22.89], [9.918, 2.83, 18.902], [9.407, 4.1, 23.268], [9.358, 3.362, 16.162], [2.779, 3.253, 16.665], [0.658, 8.061, 22.891], [6.505, 8.086, 19.192], [9.408, 6.909, 23.319], [9.412, 10.722, 21.792], [9.411, 1.657, 23.319], [0.659, 6.589, 21.503], [4.374, 1.348, 19.076], [7.445, 3.447, 15.36], [9.859, 7.579, 15.349], [2.328, 10.317, 16.941], [2.411, 4.103, 23.269], [0.661, 2.807, 22.896], [4.394, 6.466, 12.732], [3.549, 7.466, 17.18], [4.51, 4.698, 18.934], [7.334, 5.367, 12.645], [9.28, 5.316, 19.751], [10.25, 6.128, 17.656], [5.726, 5.286, 14.758], [6.564, 3.773, 13.61], [4.053, 6.035, 14.667], [4.73, 8.369, 19.473], [9.962, 1.818, 15.291], [4.939, 2.732, 14.098], [6.469, 7.079, 12.657], [6.452, 4.713, 16.438], [0.833, 1.085, 14.369], [3.773, 9.204, 18.079], [4.144, 6.665, 18.714], [1.674, 10.187, 15.163], [0.877, 4.093, 16.908], [2.537, 5.241, 15.328], [1.658, 6.214, 19.462]]}, "run_times": ["melt and quench of 2 cells with the learned potential PET-MAD, 64 runs (165 atoms): 4,170 to 7,216 s each on 4 vCPUs (AMD EPYC).", "r²SCAN relaxation, 128 runs (165 atoms): 129 to 1,462 s each on 16 vCPUs (AMD EPYC, Intel Xeon).", "HSE06 single point, 4 runs (165 atoms): 573 to 1,313 s each on 16 vCPUs (AMD EPYC, Intel Xeon)."]}